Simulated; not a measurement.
{"formula": "KNaTl2Br8", "space_group": "I-4", "property": "electric field gradients and quadrupole couplings", "method": {"name": "r²SCAN+rVV10", "program": "dft", "known_error": "In our tests on 74 crystals, 83 quadrupole couplings of various elements lay typically 10% from the measured ones, and within 25% four times in five, though small ones can be far off."}, "notes": ["The gradients are for atoms at rest. Vzz is the tensor's principal value of largest size. A coupling is the size of eQVzz/h, for the isotope's tabulated quadrupole moment Q (Stone, IAEA, INDC(NDS)-0833, 2021). A site's number counts its element's sites in the structure's order.", "Spin–orbit coupling is left out, which can move the gradients at and beside Tl. In our tests it moved some heavy elements' by next to nothing, and Bi's in Bi₂Se₃ by over half.", "We haven't compared a gradient at Tl1 and Tl2 with measurement, so the known error doesn't cover it.", "The remaining notes are on the crystal's structure and ground state.", "The gap of a halide in r²SCAN+rVV10 is typically 25 to 35% too narrow, by our tests."], "values": {"sites": {"K": {"Vzz_1e21_V_per_m2": 0.21, "asymmetry": 0.0, "isotope": "39K", "quadrupole_coupling_size_MHz": 0.311, "highest_NQR_line_MHz": 0.155}, "Na": {"Vzz_1e21_V_per_m2": 0.21, "asymmetry": 0.0, "isotope": "23Na", "quadrupole_coupling_size_MHz": 0.531, "highest_NQR_line_MHz": 0.265}, "Tl1": {"Vzz_1e21_V_per_m2": 4.6, "asymmetry": 0.0}, "Tl2": {"Vzz_1e21_V_per_m2": 12.8, "asymmetry": 0.0}, "Br1": {"Vzz_1e21_V_per_m2": 44.4, "asymmetry": 0.05, "Vzz_axis": "towards a neighbouring Tl", "isotope": "79Br", "quadrupole_coupling_size_MHz": 331, "highest_NQR_line_MHz": 166}, "Br2": {"Vzz_1e21_V_per_m2": 44.2, "asymmetry": 0.15, "Vzz_axis": "towards a neighbouring Tl", "isotope": "79Br", "quadrupole_coupling_size_MHz": 330, "highest_NQR_line_MHz": 166}}}, "structure": {"cell": {"a": 7.05, "c": 15.859}, "sites": [["K", "2a", 0, 0, 0], ["Na", "2c", 0, 0.5, 0.25], ["Tl", "2b", 0, 0, 0.5], ["Tl", "2d", 0, 0.5, 0.75], ["Br", "8g", 0.1728, 0.2555, 0.4095], ["Br", "8g", 0.1825, 0.7634, 0.833]], "relaxed_in": "r²SCAN+rVV10", "starting_structure": "a calculated one from the Alexandria database"}, "ground_state": {"method": "r²SCAN+rVV10", "program": "dft", "energy_above_hull_meV_per_atom": 16, "magnetic_order": "none"}, "notes_on_the_results": {"notes": ["By Löwdin's projections, Br1's p orbital along the axis of Vzz holds 1.54 electrons, and the two across it 1.93 each on average; Br2's p orbital along the axis of Vzz holds 1.54 electrons, and the two across it 1.93 each on average. These counts move charge from anions to cations, so they compare only between sites with like neighbours, and to about 0.03 electron. In our tests such counts followed large changes of a gradient, but not always those of about 10%."]}, "run_times": {"this_property": ["r²SCAN+rVV10 single point with electric field gradients (12 atoms, 128 k-points): 44 s on 4 vCPUs (Intel Xeon).", "r²SCAN+rVV10 single point (12 atoms, 128 k-points): 48 s on 4 vCPUs (Intel Xeon).", "Together these used 6.1 vCPU-minutes."]}}